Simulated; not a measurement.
{"guest": "S", "face": "Cu(110)", "about": "S on the face and between the atoms under it. That bears on whether it gathers at the face of a growing film of Cu, or is buried in it.", "coverage": "1 S atom in the cell, or 1.8 on each nm²", "method": "Plane-wave PAW DFT in VASP 6.6.1, with its usual datasets at 450 eV. rev-vdW-DF2 made the structures, from the proposals of the learned potential PET-MAD. RPBE, BEEF-vdW and r²SCAN+rVV10 are single points on those, with all lengths scaled to each one's own lattice. The face is an ideal one, in a small cell with no other defect, and energies are electronic unless they say otherwise. The slab is Cu54, 10.1 Å thick with its lowest 18 atoms held, in a cell of 0.55 nm² by 23.7 Å. Its k-mesh is 3×3 for structures and 7×7 for energies, which are extrapolated from a Gaussian smearing of 0.2 eV, and have a dipole correction. The slab's runs have no spin, and each state was tested for a magnet from one start in rev-vdW-DF2. Against rev-vdW-DF2's, lengths are +2.0% in RPBE, +1.6% in BEEF-vdW, -1.0% in r²SCAN+rVV10. A depth is measured from the surface that a ball of radius 4 Å traces as it rolls over the film's nuclei. An atom is on the face where that is negative, shallow down to 2.15 Å, and deep from there to 4.3 Å.", "search": "PET-MAD relaxed 98 starts of the atom, on the face and under it, and found 4 minima that leave the other atoms on their sites. DFT relaxed the lowest few of each zone, and also started in up to three shallow holes where PET-MAD has no minimum. A zone's state is the lowest that ended there. Any structure in which whole planes of the film had slid was set aside, even if lower, since these values are for the unfaulted film.", "known_errors": ["Our check against measurements, mostly quoted ones, had only lone atoms in pure metals, with no halogen and only two on a lattice site. It added the interstitials' zero-point energies. For the deepest H's energy against the enthalpy of solution in the bulk, in 14 cases (H), rev-vdW-DF2 was off by a mean 0.11 eV (24% of their mean size), and by 21% in the changes between them, which met our mark. The first figure is 42% in RPBE, 52% in BEEF-vdW and 23% in r²SCAN+rVV10. For the face's state against the deepest, beside the enthalpy of segregation, in 15 cases (C, S, Si and H), rev-vdW-DF2 was off by a mean 0.29 eV (23% of their mean size), and by 56% in the changes between them, which missed our mark. The first figure is 25% in RPBE, 25% in BEEF-vdW and 30% in r²SCAN+rVV10. Those on a lattice site were off by 0.70 eV (50%) and 0.75 eV (79%), against measurements that we had marked beforehand as weak.", "In random samples, the differences between a case's states and tops moved by a mean 0.01 eV (1% of their mean size) and at most 0.10 eV, in 174 cases, with two more k-points each way in rev-vdW-DF2. Lone atoms' formation energies then moved by a mean 0.01 eV (1% of their mean size) and at most 0.14 eV, in 171 cases. The Bader charges' grid wasn't tested.", "Our DFT code, a second code with its own datasets, differed on the energies between states and tops by a mean 0.02 eV (1% of their mean size) and at most 0.14 eV, in 122 cases, and in r²SCAN+rVV10 by a mean 0.02 eV (1% of their mean size) and at most 0.15 eV, in 122 cases. It didn't repeat the formation energies.", "On lattice sites, a larger slab moved those differences in rev-vdW-DF2 by a mean 0.11 eV (13% of their mean size) and at most 0.53 eV, in 18 cases, and the formation energies by a mean 0.09 eV (5% of their mean size) and at most 0.59 eV, in 20 cases.", "Between the atoms, a larger slab moved those differences in rev-vdW-DF2 by a mean 0.08 eV (4% of their mean size) and at most 0.37 eV, in 9 cases, and the formation energies by a mean 0.05 eV (4% of their mean size) and at most 0.20 eV, in 9 cases.", "With three times the starts, on the same potential, 1 of 119 states and 1 of 15 tops were new or over 0.05 eV lower."], "states": {"on the face": {"formation_energy_eV": {"from": "H2S less H2, in the gas", "rev-vdW-DF2": -1.68, "RPBE": -1.16, "BEEF-vdW": -1.41, "r²SCAN+rVV10": -1.9, "range": "0.74 eV, 48% of their mean size", "signs": "agree"}, "in_rev-vdW-DF2": {"depth_Å": -1.62, "height_over_the_clean_face's_outermost_atoms_Å": 1.09, "nearest_neighbours_Å": {"Cu": [2.38, 2.38, 2.38, 2.38, 2.4]}, "bader_charge_e": -0.66, "largest_move_of_a_film_atom_Å": 0.15, "strain_energy_of_the_film_without_its_guests_on_the_structures_mesh_eV": 0.14, "wavenumbers_cm-1": "125 166 226", "it_and_its_neighbours_Å": "S 0.00 0.00 1.09; Cu 2.05 -0.65 0.08; Cu -2.05 0.64 0.08; Cu 1.20 1.79 0.09; Cu -1.20 -1.79 0.08; Cu 0.00 0.00 -1.31"}}, "shallow": "No minimum was found that leaves the other atoms on their sites. DFT's starts there ended 1 on the face and 1 with one of the film's atoms moved by over 1.5 Å. The lowest structure at that depth, with one of the film's atoms moved by over 1.5 Å, lies +2.62 eV from the state on the face, in rev-vdW-DF2 on the structures' mesh.", "deep": "No minimum was found that leaves the other atoms on their sites. DFT's starts there ended 1 with one of the film's atoms moved by over 1.5 Å and 1 with whole planes of the film slid sideways. The lowest structure at that depth, with one of the film's atoms moved by over 1.5 Å, lies +2.62 eV from the state on the face, in rev-vdW-DF2 on the structures' mesh."}, "run_times": ["rev-vdW-DF2 single points on a crystal at several volumes in VASP (1 atoms): 406 s on 16 vCPUs (AMD EPYC).", "RPBE single points on a crystal at several volumes in VASP (1 atoms): 24 s on 16 vCPUs (AMD EPYC).", "BEEF-vdW single points on a crystal at several volumes in VASP (1 atoms): 333 s on 16 vCPUs (AMD EPYC).", "r²SCAN+rVV10 single points on a crystal at several volumes in VASP (1 atoms): 81 s on 16 vCPUs (AMD EPYC).", "a search with the learned potential PET-MAD, 3 runs (54 to 55 atoms): 49 to 379 s each on 16 vCPUs (AMD EPYC).", "rev-vdW-DF2 relaxation of a slab in VASP, with the learned potential PET-MAD choosing the steps, 7 runs (54 to 55 atoms): 456 to 2,392 s each on 16 vCPUs (AMD EPYC, Intel Xeon).", "rev-vdW-DF2 single point on a slab in VASP, with Bader's charges by critic2, 2 runs (54 to 55 atoms): 1,208 to 1,410 s each on 16 vCPUs (AMD EPYC).", "RPBE, BEEF-vdW and r²SCAN+rVV10 single points on a slab in VASP, 2 runs (54 to 55 atoms): 4,785 to 7,231 s each on 16 vCPUs (AMD EPYC).", "rev-vdW-DF2 test for spin in VASP (54 atoms): 1,312 s on 16 vCPUs (AMD EPYC).", "rev-vdW-DF2 test for spin, force constants of a guest, and single point without it in VASP (55 atoms): 2,121 s on 16 vCPUs (AMD EPYC).", "rev-vdW-DF2 relaxation of a molecule, and its single points in four functionals, in VASP, 2 runs (2 to 3 atoms): 132 to 206 s each on 16 vCPUs (AMD EPYC)."]}